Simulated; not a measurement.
{"material": "P6₃/mmc AuSn(10-10) on P-6m2 TaN(10-10)", "family": "joints between two conductors", "design": {"substrate": "TaN P-6m2", "film": "AuSn", "fit": 1}, "method": "One abrupt interface between two stoichiometric slabs in vacuum, at 0 K, with the film strained to the substrate. Indices are on the axes of each space group's standard setting. Each crystal was relaxed beforehand in r²SCAN+rVV10 in VASP. The learned potential PET-MAD ranked its faces and endings, and with D3 chose the arrangement, and but for magnetic metals and some other magnets set the film's thinning and inner displacements and each slab's far face, which DFT holds as they are. r²SCAN+rVV10 in our DFT code (PAW, 480 eV, dipole correction) relaxed up to 6 Å on each side of the interface, and the same atoms of each slab alone, for up to three pairs of endings. The values are those of the pair with the highest work of separation less the cost of its two cuts, which is the potential's less what the bare slabs gain in DFT.", "check_against_measurements": {"summary": "The works were compared with published values for 30 pairs. The 6 pairs of solid elements, whose values rest on estimated surface energies, were 0.27 J/m² off (root mean square), but the 24 of a metal on a carbide, nitride or boride, mostly measured as liquid drops and then raised by 28% (the median by which the solid metals' calculated surface energies exceed their liquids' measured surface tensions), were 1.3 J/m² too high on average, and their differences hardly beat predicting none (1.15 against 1.26 J/m²). The work functions of 41 faces, nearly all of elements, were 0.31 eV off, and 0.11 eV too low on average. Works between other compounds, and the distance, are unchecked. About a fifth of the library was added after this comparison: most of its magnets, ordered alloys and semimetals, every crystal of over 24 atoms, and those with Pr, Nd or a noble gas.", "properties": {"work of separation": {"bar": "missed, with an error in a change of 1.18 J/m², against a bar of 0.45 and 1.44 for predicting no change", "least_change_taken_as_resolved": "1.45 J/m²"}, "contact potential": {"bar": "missed, with an error in a change of 0.41 eV, against a bar of 0.30 and 0.82 for predicting no change", "least_change_taken_as_resolved": "0.45 eV"}}}, "warnings": ["Nothing tests how far the two crystals would react in time, or whether this interface could be grown. Other faces, endings or oxygen contents can give very different values."], "substrate": {"formula": "TaN", "space_group": "P-6m2", "lattice_lengths_A": [2.931, 2.931, 2.881], "face": "(10-10)", "cells_in_the_ending": 1, "outer_planes_before_relaxing": "N, Ta at 0.8 Å, N at 2.5 Å", "on_the_relaxed_bare_face": "each element's outermost atom lies at a depth of 0.0 Å for N and 0.6 Å for Ta", "bare_work_function_eV": 5.45}, "film": {"formula": "AuSn", "space_group": "P6_3/mmc", "lattice_lengths_A": [4.334, 4.334, 5.586], "face": "(10-10)", "cells_in_the_ending": 1, "outer_planes_before_relaxing": "Sn, Au₂ at 1.3 Å, Sn at 2.5 Å", "on_the_relaxed_bare_face": "each element's outermost atom lies at a depth of 0.0 Å for Sn and 1.1 Å for Au", "note": "The lattice lengths are the unstrained crystal's, and the bare levels the strained film's.", "bare_work_function_eV": 4.4}, "fit": "2 cells of AuSn(10-10) on 6 of TaN(10-10), with [0001] along [0001], in 50.7 Å² and 92 atoms; the film is strained by +3.1% and +1.4% in the plane and −2.9% along its normal", "values": {"work_of_separation_J_per_m2": 1.01, "shortest_distance_across_A": 2.23, "contact_potential_eV": -1.06}, "standard_errors": {}, "definitions": {"work_of_separation_J_per_m2": "The energy to part the interface into two relaxed slabs, with the film still strained.", "shortest_distance_across_A": "The shortest distance between an atom of the substrate and one of the film.", "contact_potential_eV": "The film's work function less the substrate's, on the bare faces that join."}, "search": ["the learned potential PET-MAD, with D3's dispersion, relaxed 32 placings, and has a work of separation of 0.92 J/m² for this one", "TaN ends, before relaxing and in one cell of its face, in N, Ta at 0.8 Å, N at 2.5 Å", "AuSn ends, before relaxing and in one cell of its face, in Sn, Au₂ at 1.3 Å, Sn at 2.5 Å"], "other_endings": [], "bonding": "shortest distance across 2.23 Å (Sn–N, the film's atom first); contacts within 1.17 times their covalent radii and 0.7 Å of both atoms' shortest: Sn–N 3.9 per nm² at 2.23 Å", "structure": {"cell_A": [[5.762, 0.0, 0.0], [0.0, 8.792, 0.0], [0.0, 0.0, 40.32]], "symbols": "Ta N Ta N Ta N Ta N Ta N Ta N Ta N Ta N Ta N Ta N Ta N Ta N Ta N Ta N Ta N Ta N Ta N Ta N Ta N Ta N Ta N Ta N Ta N Ta N Ta N Ta N Ta N Ta N Ta N Ta N Sn Au Au Sn Sn Au Au Sn Sn Au Au Sn Sn Au Au Sn Sn Au Au Sn Sn Au Au Sn Sn Au Au Sn Sn Au Au Sn", "substrate_atoms": 60, "positions_from_the_learned_potential_A": [[0.0, 2.93, 7.27], [1.44, 1.47, 8.11], [0.0, 1.47, 9.79], [1.44, 8.79, 10.64], [0.0, 2.93, 12.32], [1.44, 1.47, 13.17], [5.76, 1.46, 14.88], [1.44, 8.79, 15.71], [0.03, 0.0, 17.47], [1.44, 1.47, 18.09], [0.0, 5.86, 7.27], [1.44, 4.4, 8.11], [0.0, 4.4, 9.79], [1.44, 2.93, 10.64], [0.0, 5.86, 12.32], [1.44, 4.4, 13.17], [5.76, 4.4, 14.86], [1.44, 2.93, 15.69], [0.02, 2.95, 17.43], [1.44, 4.4, 18.05], [0.0, 0.0, 7.27], [1.44, 7.33, 8.11], [0.0, 7.33, 9.79], [1.44, 5.86, 10.64], [0.0, 8.79, 12.32], [1.44, 7.33, 13.17], [5.76, 7.33, 14.88], [1.44, 5.87, 15.68], [0.02, 5.84, 17.44], [1.44, 7.32, 18.09], [2.88, 2.93, 7.27], [4.32, 1.47, 8.11], [2.88, 1.47, 9.79], [4.32, 8.79, 10.64], [2.88, 2.93, 12.32], [4.32, 1.47, 13.17], [2.89, 1.46, 14.88], [4.32, 8.79, 15.73], [2.85, 0.0, 17.47], [4.32, 1.49, 18.17], [2.88, 5.86, 7.27], [4.32, 4.4, 8.11], [2.88, 4.4, 9.79], [4.32, 2.93, 10.64], [2.88, 5.86, 12.32], [4.32, 4.4, 13.17], [2.89, 4.4, 14.86], [4.32, 2.92, 15.7], [2.86, 2.95, 17.43], [4.32, 4.4, 18.06], [2.88, 0.0, 7.27], [4.32, 7.33, 8.11], [2.88, 7.33, 9.79], [4.32, 5.86, 10.64], [2.88, 8.79, 12.32], [4.32, 7.33, 13.17], [2.89, 7.33, 14.88], [4.32, 5.87, 15.7], [2.86, 5.84, 17.43], [4.32, 7.3, 18.17], [1.42, 0.02, 33.05], [5.73, 2.21, 31.98], [2.87, 2.21, 31.98], [4.3, 4.41, 30.96], [1.42, 2.21, 29.52], [5.74, 0.01, 28.44], [2.86, 0.01, 28.44], [4.3, 2.2, 27.27], [1.42, 0.01, 25.96], [5.75, 2.23, 24.81], [2.85, 2.23, 24.81], [4.3, 4.4, 23.65], [1.42, 2.28, 22.33], [0.04, 0.01, 21.38], [2.8, 0.01, 21.38], [4.3, 2.08, 20.33], [1.42, 4.41, 33.05], [5.73, 6.61, 31.98], [2.87, 6.61, 31.98], [4.3, 0.01, 30.96], [1.42, 6.6, 29.52], [5.74, 4.4, 28.44], [2.86, 4.4, 28.44], [4.3, 6.6, 27.27], [1.42, 4.4, 25.96], [5.75, 6.58, 24.81], [2.85, 6.58, 24.81], [4.3, 0.01, 23.81], [1.42, 6.53, 22.33], [0.0, 4.41, 21.12], [2.84, 4.41, 21.12], [4.3, 6.73, 20.33]], "relaxed_positions_A": [[0.0, 2.93, 7.27], [1.44, 1.47, 8.11], [0.0, 1.47, 9.79], [1.44, 8.79, 10.64], [0.0, 2.93, 12.32], [1.44, 1.47, 13.17], [5.76, 1.46, 14.87], [1.44, 8.79, 15.72], [0.03, 0.0, 17.46], [1.44, 1.47, 18.06], [0.0, 5.86, 7.27], [1.44, 4.4, 8.11], [0.0, 4.4, 9.79], [1.44, 2.93, 10.64], [0.0, 5.86, 12.32], [1.44, 4.4, 13.17], [5.76, 4.4, 14.86], [1.44, 2.93, 15.7], [0.02, 2.95, 17.42], [1.44, 4.4, 18.03], [0.0, 0.0, 7.27], [1.44, 7.33, 8.11], [0.0, 7.33, 9.79], [1.44, 5.86, 10.64], [0.0, 8.79, 12.32], [1.44, 7.33, 13.17], [5.76, 7.33, 14.87], [1.44, 5.86, 15.7], [0.02, 5.84, 17.42], [1.44, 7.32, 18.06], [2.88, 2.93, 7.27], [4.32, 1.47, 8.11], [2.88, 1.47, 9.79], [4.32, 8.79, 10.64], [2.88, 2.93, 12.32], [4.32, 1.47, 13.17], [2.88, 1.46, 14.87], [4.32, 8.79, 15.75], [2.85, 0.0, 17.46], [4.32, 1.49, 18.15], [2.88, 5.86, 7.27], [4.32, 4.4, 8.11], [2.88, 4.4, 9.79], [4.32, 2.93, 10.64], [2.88, 5.86, 12.32], [4.32, 4.4, 13.17], [2.88, 4.4, 14.86], [4.32, 2.92, 15.71], [2.86, 2.95, 17.42], [4.32, 4.4, 18.04], [2.88, 0.0, 7.27], [4.32, 7.33, 8.11], [2.88, 7.33, 9.79], [4.32, 5.86, 10.64], [2.88, 8.79, 12.32], [4.32, 7.33, 13.17], [2.88, 7.33, 14.87], [4.32, 5.87, 15.71], [2.86, 5.84, 17.42], [4.32, 7.3, 18.15], [1.43, 0.02, 33.06], [5.74, 2.21, 32.0], [2.88, 2.21, 31.99], [4.31, 4.41, 30.98], [1.43, 2.21, 29.53], [5.75, 0.01, 28.45], [2.87, 0.01, 28.45], [4.31, 2.2, 27.28], [1.43, 0.01, 25.98], [5.76, 2.22, 24.81], [2.85, 2.22, 24.81], [4.31, 4.4, 23.69], [1.43, 2.26, 22.31], [0.04, 0.01, 21.34], [2.82, 0.01, 21.33], [4.31, 2.09, 20.31], [1.43, 4.41, 33.06], [5.74, 6.61, 32.0], [2.88, 6.61, 31.99], [4.31, 0.01, 30.98], [1.43, 6.6, 29.53], [5.75, 4.4, 28.45], [2.87, 4.4, 28.45], [4.31, 6.6, 27.28], [1.43, 4.4, 25.98], [5.76, 6.58, 24.81], [2.85, 6.58, 24.81], [4.3, 0.01, 23.82], [1.43, 6.54, 22.31], [0.0, 4.4, 21.16], [2.85, 4.4, 21.16], [4.31, 6.72, 20.31]], "largest_force_eV_per_A": 0.024}, "run_times": ["structure search with the learned potential PET-MAD and D3 (92 atoms): 139 s on 16 vCPUs (AMD EPYC).", "r²SCAN+rVV10 relaxation of a slab in our DFT code, 3 runs (32 to 92 atoms): 46 to 265 s each on 16 vCPUs (AMD EPYC).", "r²SCAN+rVV10 single point of a slab in our DFT code, 3 runs (32 to 92 atoms): 24 to 177 s each on 16 vCPUs (AMD EPYC)."]}